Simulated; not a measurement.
{"formula": "Ba2Sn", "space_group": "Pnma", "property": "doping limits", "method": {"name": "r²SCAN supercells of the charged native defects, at one k-point, corrected for their size, and set against HSE06's band edges", "program": "VASP 6.6.1, with our DFT code for the band edges and the permittivity, and pydefect 0.10.1 for the correction", "known_error": "Where two crystals' limits differed by 0.75 eV or more, the one with the lower value had reached the higher measured carrier density in 26 of 26 p-type pairs, mostly against three oxides, and 36 of 47 n-type ones, and in wide gaps the limits can be too hopeful by 0.7 eV or more."}, "notes": ["A limit is the Fermi level at which the first of these native defects costs nothing, and says nothing of whether a dopant dissolves or is shallow."], "caution": "The crystal's structure or ground state is in some doubt; see the notes after the results.", "values": {"host_band_gap_eV": 0.36, "p_type_limit_above_valence_band_eV": -0.35, "n_type_limit_below_conduction_band_eV": null, "growth_for_these_limits": "the best for each doping"}, "structure": {"cell": {"a": 8.816, "b": 5.672, "c": 10.656}, "sites": [["Ba", "4c", 0.0202, 0.25, 0.178], ["Ba", "4c", 0.1533, 0.25, 0.5795], ["Sn", "4c", 0.2491, 0.25, 0.8975]], "relaxed_in": "r²SCAN", "starting_structure": "a calculated one from the Materials Project"}, "ground_state": {"method": "r²SCAN", "program": "our DFT code", "energy_above_hull_meV_per_atom": 0, "magnetic_order": "none"}, "notes_on_the_results": {"notes": ["The limits are from vacancies of Ba and Sn; interstitial Ba and Sn; the antisites Sn on Ba and Ba on Sn. Net charges are in brackets, with any spin. With its electrons paired, each is taken at its usual charges, or, if it has none, at growing charges of both signs, up to one that is too great for it, and beyond 4 only as far as its ions' full charges lead. Unpaired electrons are tried where one of those states has a level for them. A listed state needn't be the defect's stable one anywhere in the gap, and at a high charge may include carriers that the host traps beside it. The supercell has 48 atoms, and its images lie 13.8 Å apart. There, at one mean-value k-point, away from Γ, VASP relaxed 88 defect structures with PBEsol, and then, with r²SCAN, each defect's best at each charge that it held. A relaxation stops, often at its first step in the second functional, once it is predicted to gain under 4 meV more in the first or 8 meV in the second, and that gain is counted. One that runs out of steps may have up to 50 meV left. The size correction (after Kumagai and Oba) uses a static permittivity of 23 to 30 by axis, from our DFT code's perturbation theory with r²SCAN. That functional gives this crystal a direct gap of only 0.25 eV, so the permittivity is a rough one, from a coarse k-mesh that avoids the points of high symmetry.", "Aligned by the mean electrostatic potential, HSE06's valence-band top lies 0.15 eV below r²SCAN's, and its conduction-band bottom 0.01 eV below r²SCAN's, whose gap is 0.22 eV with the supercell's settings. These values leave out spin–orbit coupling, which hardly changes the ground state's gap. The chemical potentials are bounded by the crystal's competing phases, calculated in our DFT code with r²SCAN at 0 K. Any lower form of its own formula is ignored.", "p-type limit: −0.35 eV, counted from the valence-band top into the gap, and so inside the band. Only with the Fermi level there would the Sn vacancy (3+, spin 1/2) cost nothing. This is in the growth that favours p-type doping most, with chemical potentials, counted from the elements at 0 K, of −0.60 eV for Ba and −1.10 eV for Sn, in equilibrium with solid Ba₃Sn₂ from the Materials Project.", "In that growth, with the Fermi level at the valence-band top, the formation energies, in the order in which the donors would pin it, are 1.05 eV for the Sn vacancy (3+, spin 1/2), 1.84 eV for the Sn vacancy (4+), 0.98 eV for the Sn vacancy (2+), 2.63 eV for Ba on Sn (5+, spin 1/2), 2.38 eV for Ba on Sn (4+), 3.63 eV for Ba on Sn (6+), 1.27 eV for Sn on Ba (2+), 2.55 eV for interstitial Sn (4+), 2.19 eV for Ba on Sn (3+, spin 1/2), 1.48 eV for interstitial Ba (2+), 1.54 eV for interstitial Sn (2+), 2.37 eV for Ba on Sn (2+, spin 1), 1.28 eV for Sn on Ba (+, spin 1/2) and 1.53 eV for interstitial Sn (+, spin 1/2). Where a defect costs more at a greater charge, by these energies it never takes that charge with the Fermi level in the gap. Around the Sn vacancy (3+, spin 1/2), its 9 nearest Ba (at first 3.49 to 4.20 Å away) move by up to 0.8 Å outwards and 0.2 Å inwards.", "n-type limit: not settled, since the whole cell rearranged around one form of Sn on Ba (4−), which might pin first. The structures that did settle put it at −0.82 eV or more, counted from the conduction-band bottom into the gap. Only with the Fermi level at that value would the Ba vacancy (2−) cost nothing. This is with chemical potentials, counted from the elements at 0 K, of 0.00 eV for Ba and −2.31 eV for Sn, in equilibrium with elemental Ba.", "In that growth, with the Fermi level at the conduction-band bottom, the formation energies, in the order in which the acceptors would pin it, are 1.63 eV for the Ba vacancy (2−), 4.65 eV for Sn on Ba (4−), 2.50 eV for Ba on Sn (2−), 4.02 eV for Sn on Ba (3−, spin 1/2), 2.84 eV for interstitial Sn (2−), 3.53 eV for Sn on Ba (2−), 1.96 eV for Ba on Sn (−, spin 1/2), 2.74 eV for interstitial Sn (−, spin 1/2) and 3.39 eV for Sn on Ba (−, spin 1/2). Where a defect costs more at a greater charge, by these energies it never takes that charge with the Fermi level in the gap. Around the Ba vacancy (2−), its 5 nearest Sn (at first 3.61 to 4.20 Å away) move about 0.25 Å outwards, and its 5 nearest Ba (at first 4.13 to 4.24 Å away) move about 0.4 Å inwards.", "Interstitial Sn (3+), Sn on Ba (4+) and Sn on Ba (3+) are left out, since each doesn't hold that charge here, and takes electrons from the valence band or from distant atoms. Ba on Sn (+), the Sn vacancy (4−), the Sn vacancy (2−), the Sn vacancy (3−), the Sn vacancy (−), interstitial Sn (4−), interstitial Sn (3−), Sn on Ba (6−), Sn on Ba (5−), Ba on Sn (4−) and Ba on Sn (3−) are left out, since each doesn't hold that charge here, and gives electrons to the conduction band or to distant atoms. Whether a defect holds a charge was tested only in PBEsol or r²SCAN, so a state that is left out might be held with the Fermi level between r²SCAN's band edge and HSE06's. The p-type limit lies beyond r²SCAN's own band edge, so such a state could pin the Fermi level sooner. A hole or an electron in a wide orbital that is made of a band's own states is taken to move with that band's edge from r²SCAN to HSE06. The formation energies above include that change, which is 0.31 eV for the Sn vacancy (4+), 0.31 eV for interstitial Sn (4+), 0.31 eV for Ba on Sn (6+), −0.02 eV for Sn on Ba (4−), −0.01 eV for Sn on Ba (3−, spin 1/2), −0.03 eV for Ba on Sn (2−) and −0.02 eV for Ba on Sn (−, spin 1/2).", "The remaining notes are on the crystal's structure and ground state.", "In r²SCAN, a gap as narrow as this crystal's is often half the real one, or less."]}, "run_times": {"this_property": ["Our DFT code, r²SCAN single point, 2 runs (12 atoms): 11 s (24 k-points) and 22 s (90 k-points) on 4 vCPUs (AMD EPYC).", "Our DFT code, HSE06 single point with band energies, 2 runs (12 atoms, 45 k-points): 2.4 min (bands at 3 k-points) and 3.1 min (bands at 7 k-points) on 32 vCPUs (AMD EPYC).", "Our DFT code, r²SCAN single point with band energies (12 atoms, 54 k-points, bands at 4 k-points): 16 s on 4 vCPUs (AMD EPYC).", "Our DFT code, r²SCAN DFPT permittivity and Born charges with their ground state (12 atoms, 16 k-points): 3.3 min on 16 vCPUs (AMD EPYC).", "Our DFT code, r²SCAN DFPT Γ-point phonons with their ground state (12 atoms, 16 k-points): 5.2 min on 16 vCPUs (AMD EPYC).", "pydefect, finite-size charge corrections, 116 runs: 2 to 3 s each on 4 vCPUs, summing to 4.0 min.", "Its runs, timed or not, include those on the perfect crystal, and any on an element, but not those behind its hull of competing phases."]}}